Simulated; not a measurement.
{"formula": "Ga0.5In0.5TaO4", "space_group": "P2/c", "property": "random alloy", "of": {"alloy": "Ga1-xInxTaO4", "x": 0.5}, "method": {"name": "r²SCAN on a special quasirandom cell of 120 atoms, at 0 K and without the entropy of mixing; the gap is HSE06's without spin–orbit coupling, self-consistent on one k-point, plus what a dense mesh adds in the end members, and with degenerate band edges averaged", "program": "The DFT code, and icet 4.0 for the arrangement", "known_error": "In our tests on 35 oxides of early transition metals to which it gave over 4 eV, HSE06's gap was always wider than the measured one, mostly an edge of absorption, by 1.0 eV on average; in 15 alloys, mostly of tetrahedral semiconductors, its bowing was 0.2 eV off on average."}, "notes": ["A point with no name holds a band edge of an end member, and in the alloy may lie on a valley's slope.", "In our tests two codes' mixing energies differed by up to 1.3 meV per atom, which here would be 0.03 eV in the interaction parameter.", "The distances are means over each shared site's 6 nearest atoms.", "Our list of phases has no other structure of this formula, so none was compared.", "Coordinates of k are in the reciprocal axes of the conventional cell."], "structure": {"cell": {"a": 4.709, "b": 5.702, "c": 5.068, "beta": 89.46}, "sites": [[{"Ga": 0.5, "In": 0.5}, "2e", 0, 0.1697, 0.25], ["Ta", "2f", 0.5, 0.6763, 0.25], ["O", "4g", 0.2347, 0.1175, 0.9105], ["O", "4g", 0.2787, 0.3917, 0.4288]], "relaxed_in": "r²SCAN", "starting_structure": "one between the relaxed GaTaO4 and InTaO4, both begun in the structure of GaTaO4, which is a calculated one from the Materials Cloud three-dimensional crystals database, as copied in the data set Massive Atomic Diversity"}, "values": {"band_gap_eV": 5.24, "band_gap_with_spin_orbit_eV": 5.23, "gap_type": "indirect", "valence_top_at": "near k = (0.33, 0, 0.26)", "conduction_bottom_at": "near k = (0.12, 0.01, −0.45)", "least_direct_gap_eV": 5.54, "gaps_to_the_conduction_edge_at_other_points_eV": {"near k = (0.29, 0.49, 0.35)": 5.44, "zone-boundary point k = (0, 0.5, 0)": 5.6}, "bowing_at_this_x_eV": 0.17, "end_members_gaps_in_this_structure_eV": {"GaTaO4": 5.17, "InTaO4": 5.32}, "mixing_energy_meV_per_atom": 14.5, "interaction_parameter_eV_per_shared_site": 0.348, "formation_energy_eV_per_atom": -2.645, "density_g_per_cm3": 8.23, "volume_Å3_per_atom": 11.34, "volume_above_vegards_law_percent": 0.1, "mean_nearest_neighbour_distances_Å": {"Ga–O": 2.01, "In–O": 2.15}}, "ground_state": {"method": "r²SCAN", "program": "dft", "energy_above_hull_meV_per_atom": 15}, "notes_on_the_results": {"notes": ["The bowing is of the gap from near k = (0.33, 0, 0.26) to near k = (0.12, 0.01, −0.45), which is 5.24 eV in GaTaO4 and 5.32 in InTaO4.", "The structure is the supercell's average, in GaTaO4's symmetry, and the atoms lie up to 0.14 Å from its sites. A learned potential took the relaxation's first steps, and DFT finished it.", "The formation energy is relative to α-Ga, tetragonal In, bcc Ta and O₂ molecules."]}, "run_times": {"this_property": ["r²SCAN single point, 7 runs (12 atoms): from 3 s (48 k-points) to 36 s (300 k-points) on 4 vCPUs, summing to 1.8 min.", "r²SCAN relaxation, 2 runs (12 atoms, 72 k-points, 6 steps): 8 to 10 s each on 4 vCPUs (AMD EPYC).", "r²SCAN relaxation (120 atoms, 2×2×2 k-mesh, 5 steps): 82 s on 16 vCPUs (AMD EPYC).", "r²SCAN single point with band energies, 3 runs: from 8 s (12 atoms, 72 k-points, bands at 149 k-points) to 41 s (120 atoms, 1 k-point, bands at 8 k-points) on 16 vCPUs (AMD EPYC), summing to 58 s.", "r²SCAN single point with band energies, 6 runs (12 atoms): from 7 s (72 k-points, bands at 85 k-points) to 11 s (72 k-points, bands at 99 k-points) on 4 vCPUs, summing to 49 s.", "r²SCAN+SOC single point with band energies (12 atoms, 48 k-points, bands at 16 k-points): 6 s on 16 vCPUs (AMD EPYC).", "r²SCAN+SOC single point with band energies, 2 runs (12 atoms, 10 k-points, bands at 6 k-points): 12 to 13 s each on 4 vCPUs (AMD EPYC).", "The learned potential PET-MAD, first guess at the structure, which DFT may not use (12 atoms): 19 s on 4 vCPUs (AMD EPYC).", "The learned potential PET-MAD, relaxations of the shaken end members, with the choice of their supercell (120 atoms): 58 s on 4 vCPUs (AMD EPYC).", "HSE06 single point with band energies, 4 runs (12 atoms, bands at 6 k-points): from 20 s (10 k-points) to 23 s (36 k-points) on 16 vCPUs (AMD EPYC), summing to 87 s.", "icet and the learned potential PET-MAD, search for a special quasirandom structure, and its relaxation to start DFT from (120 atoms): 58 s on 4 vCPUs (AMD EPYC).", "HSE06 single point with unfolded bands (120 atoms, 1 k-point, bands at 6 k-points): 34 min on 16 vCPUs (AMD EPYC).", "Together these used 11 vCPU-hours.", "Of these, the runs added for a random alloy's supercell (methods run: r²SCAN, a learned potential, HSE06, r²SCAN+SOC) used 11 vCPU-hours.", "A calculation may also rest on runs that weren't added for it.", "Its runs, timed or not, include those on its pure end members."]}}